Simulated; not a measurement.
{"formula": "RbLi2TeI", "space_group": "I4mm", "property": "band gap", "method": {"name": "HSE06, without phonons or spin–orbit coupling, but for the values that name the coupling", "program": "dft", "known_error": "In our tests on 150 semiconductors to which it gave 1 to 4 eV, HSE06 missed the measured gap by 0.3 eV on average, and was up to about 1 eV too narrow in ionic ones."}, "notes": ["HSE06's band edges were sought on its k-mesh, at points where the ground state's bands lie at or near their edges, and where its own levels pointed to a narrower gap. So a place that symmetry doesn't fix is usually taken from those bands, and is only rough.", "The change that spin–orbit coupling makes to the gap is from HSE06 made self-consistent with it.", "In our tests on 16 gaps under 4 eV, HSE06 with the coupling was 0.2 eV narrower than measured on average, and it can be 1 eV narrower in an ionic crystal.", "Coordinates of k are in the reciprocal axes of the conventional cell."], "structure": {"cell": {"a": 4.573, "c": 14.98}, "sites": [["Rb", "2a", 0, 0, 0], ["Li", "4b", 0, 0.5, 0.2248], ["Te", "2a", 0, 0, 0.6295], ["I", "2a", 0, 0, 0.3432]], "relaxed_in": "r²SCAN+rVV10", "starting_structure": "a calculated one from the Alexandria database"}, "values": {"band_gap_eV": 3.48, "gap_type": "indirect", "valence_top_at": "near k = (0.43, 0, 0.92)", "conduction_bottom_at": "Γ", "least_direct_gap_eV": 3.63, "least_direct_gap_at": "Γ", "band_gap_with_spin_orbit_eV": 3.35, "gap_type_with_spin_orbit": "indirect, but nearly direct", "least_direct_gap_with_spin_orbit_eV": 3.37}, "ground_state": {"method": "r²SCAN+rVV10", "program": "dft", "energy_above_hull_meV_per_atom": 60, "band_gap_eV": 3.15, "band_gap_with_spin_orbit_eV": 3.04, "magnetic_order": "none"}, "run_times": {"this_property": ["HSE06 single point with band energies, 2 runs (5 atoms, 32 k-points): 8 s (bands at 1 k-point) and 18 s (bands at 2 k-points) on 16 vCPUs (Intel Xeon).", "HSE06+SOC single point with band energies (5 atoms, 32 k-points, bands at 1 k-point): 23 s on 16 vCPUs (Intel Xeon).", "Together these used 13 vCPU-minutes."]}}